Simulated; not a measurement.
{"formula": "Y6RuO12", "space_group": "R-3", "property": "surface energy and work function", "of": {"face": "(0 0 0 1)", "termination": "3 O, with 3 O at 0.40 Å and 3 Y at 0.83 Å beneath it as cut"}, "method": {"name": "r²SCAN on a slab", "program": "dft", "known_error": "In our r²SCAN tests on four faces of Fe and Ni, work functions were 0.25 to 1.0 eV too low, and Fe's mean surface energy matched measurement; other magnets' are untested."}, "notes": ["The slab was started in the crystal's magnetic order, and no other was tried at the face.", "The surface stress is rough: in our test on one face of a metal, it went from 0.8 to 1.9 N/m with the mesh and the thickness.", "The moments are sizes, for each element's outermost atoms, however deep those lie. Each is within a sphere whose radius is about 0.4 of its atom's shortest bond, so a change in that bond at the face changes the value by that alone.", "The cut breaks 14.6 Y–O (2.27 to 2.40 Å) bonds per nm², for the two new faces together.", "The slab is bare and stoichiometric. A learned potential (PET-OMat) chose its cut and starting positions, from which r²SCAN relaxed it. A reconstruction may have been missed, and no other thickness was tried.", "The remaining notes are on the crystal's structure and ground state.", "r²SCAN can choose the wrong magnetic order, or give one to a crystal that really has none."], "caution": "The crystal's structure or ground state is in some doubt; see the notes after the results.", "values": {"surface_energy_J_per_m2": 0.84, "work_function_eV": 5.61, "tensile_surface_stress_averaged_over_directions_N_per_m": 1.5, "outer_atoms_move_out_from_slab_middle_A": {"O": -0.09}, "moment_within_spheres_of_topmost_atoms_μB": {"Ru": 0.57}, "their_moment_within_spheres_in_the_crystal_μB": {"Ru": 1.1}}, "structure": {"cell": {"a": 9.736, "c": 9.324}, "sites": [["Y", "18f", 0.0433, 0.2555, 0.6446], ["Ru", "3a", 0, 0, 0], ["O", "18f", 0.0328, 0.2241, 0.401], ["O", "18f", 0.0406, 0.1848, 0.889]], "relaxed_in": "r²SCAN", "starting_structure": "a calculated one from the Alexandria database", "slab": {"atoms": 76, "thickness_A": 12.4, "surface_cell": {"a": 9.69, "b": 9.74, "gamma": 119.6}}}, "ground_state": {"method": "r²SCAN", "program": "dft", "energy_above_hull_meV_per_atom": 14, "magnetic_order": "ferromagnetic", "kind_of_order_is_decided_in_this_method": false}, "notes_on_the_results": {"notes": ["The slab has a gap of 0.13 eV, at whose middle the Fermi level is taken.", "The remaining notes are on the crystal's structure and ground state.", "The magnetic order is undecided, since the lowest states are too close to rank with confidence.", "A distortion to a lower symmetry strains the crystal by up to 0.7% and shifts atoms by up to 0.04 Å, which is averaged out in the structure that is given.", "Without a U, the gap in r²SCAN of a compound with moments on an open d shell can be several times too narrow.", "The ground state leaves out spin–orbit coupling, which is strong on Ru, and can change or remove the moments, and with them the order and any gap."]}, "run_times": {"this_property": ["The learned potential PET-OMat, first guess at the structure, which DFT may not use (19 atoms): 12 s on 4 vCPUs (Intel Xeon).", "The learned potential PET-OMat, screening and relaxations of candidate slabs, 5 runs: from 7 s (at most 96 atoms) to 5.0 min (at most 96 atoms, 13 faces) on 16 vCPUs (AMD EPYC), summing to 11 min.", "r²SCAN relaxation in a fixed cell, 4 runs (spin-polarised, cell with vacuum): from 3.1 min (38 atoms, 36 k-points, 11 steps) to 11 min (114 atoms, 12 k-points, 11 steps) on 16 vCPUs (AMD EPYC), summing to 27 min.", "r²SCAN single point, 7 runs (spin-polarised): from 89 s (19 atoms, 756 k-points) to 8.1 min (114 atoms, 27 k-points, cell with vacuum) on 16 vCPUs (AMD EPYC), summing to 29 min.", "r²SCAN single point with band energies, 2 runs (spin-polarised, cell with vacuum): 3.0 min (38 atoms, 81 k-points, bands at 20 k-points) and 7.0 min (76 atoms, 36 k-points, bands at 14 k-points) on 16 vCPUs (AMD EPYC).", "Together these used 20 vCPU-hours.", "These runs were for 4 cuts of its faces together."]}}